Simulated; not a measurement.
{"formula": "Sr3SiO", "space_group": "Pnma", "property": "point defect", "of": {"defect": "Li on Sr's site", "site": ["Sr", "8d", 0.2237, 0.0289, 0.7234]}, "method": {"name": "DD-RSH-CAM supercell at one k-point, with the atoms held where r²SCAN+rVV10 left them after a search in PBEsol, and corrected for its size", "program": "VASP 6.6.1, with our DFT code for the band gap and the permittivities, and pydefect 0.10.1 for the correction", "known_error": "Four deep acceptors' levels were 0.4 to 1.2 eV deeper than measured."}, "notes": ["Those differ slightly, which adds to the error of any difference between the runs, and can by itself fail a check."], "caution": "Some of these results are doubtful; see the notes after them.", "structure": {"cell": {"a": 7.099, "b": 10.046, "c": 7.103}, "sites": [["Sr", "4c", 0.0069, 0.25, 0.0559], ["Sr", "8d", 0.2237, 0.0289, 0.7234], ["Si", "4c", 0.4811, 0.25, -0.0042], ["O", "4a", 0, 0, 0]], "relaxed_in": "r²SCAN+rVV10", "starting_structure": "a measured one from the Crystallography Open Database"}, "values": {"host_band_gap_eV": 0.65, "stable_charges": [0, -1], "transition_levels": [{"charges": "0/-1", "above_valence_band_eV": 0.0, "below_conduction_band_eV": 0.65, "kind": "shallow acceptor"}]}, "ground_state": {"method": "r²SCAN+rVV10", "program": "our DFT code", "energy_above_hull_meV_per_atom": 0, "magnetic_order": "none"}, "notes_on_the_results": {"notes": ["Charges from +1 to −1 were calculated, in a supercell of 60 atoms whose images lie 10.0 Å apart. There, at one mean-value k-point, away from Γ, VASP relaxed nine defect structures with PBEsol, and then, with r²SCAN+rVV10, the best at each charge that the defect held. A relaxation stops, often at its first step in the second functional, once it is predicted to gain under 4 meV more in the first or 8 meV in the second, and that gain is counted. One that runs out of steps may have up to 50 meV left. The size correction (after Kumagai and Oba) uses a static permittivity of 24 to 28 by axis, from our DFT code's perturbation theory with r²SCAN. That functional gives this crystal a direct gap of only 0.50 eV, so the permittivity is a rough one, from a coarse k-mesh that avoids the points of high symmetry. Of two sites it is on the one that is lowest at a charge of −1, by 0.00 eV in PBEsol. Its other charges were started only there, and on another site its levels may differ.", "VASP then ran DD-RSH-CAM on two of the defect's structures and on the perfect cell, with the atoms held. Those are the states that were stable in r²SCAN or might become so, and the hybrid hasn't tested any other charge. The valence-band top is the perfect cell's highest level, moved by r²SCAN's step from its k-point to the true top, and the gap of 0.6 eV is DD-RSH-CAM's by our DFT code. DD-RSH-CAM's share of exact exchange falls from 100% at short range to 9% at long range, which is the inverse of the crystal's electronic permittivity, and is half way between at 0.4 Å.", "As the Fermi level rises through the gap, the defect's charge goes from 0 to −1. (0/−1) is shallow: no deeper state of its hole was found, and a hydrogen-like model with a calculated band mass of 0.25 free-electron masses binds it by under 0.01 eV. No positive state was found to be stable in the gap.", "Counting from the valence-band top, the study from r²SCAN+rVV10's energies, in HSE06's gap of 0.7 eV, has (0/−1) shallow, under 0.01 eV from the valence-band top by a hydrogen-like model.", "At a charge of −1, it has 2 O at 2.60 Å and 3 Si at 2.89 to 3.65 Å, where Sr had 2 O at 2.54 Å and 3 Si at 3.21 to 3.55 Å, and lies 0.3 Å off the site.", "In DD-RSH-CAM some of the charge is in a band at a charge of 0, so that state is left out.", "These further numbers aren't settled. A state at a charge of 0 isn't counted, since some of the charge is in a band. If it is counted, then by DD-RSH-CAM's own states, at 0 and −1, (0/−1) lies 0.03 eV above the valence-band top. The energy of so spread a hole depends on the cell. At its one k-point, the perfect crystal's highest filled level lies 0.26 eV below the valence-band top, and the hole gains up to 0.14 eV by exchange with itself.", "Places off the site weren't searched at a charge of −1, and so small an ion may lie lower at one. Only the nearest neighbours are listed, so longer bonds may be left out.", "A shallow level's depth isn't the hybrid's own, since the model takes its mass and permittivity from the study in r²SCAN. In our tests on nine oxides of Zn, Cd or main-group metals, DD-RSH-CAM's gap was always wider than the measured one, by 0.7 eV on average. So this gap may be too wide, and levels may lie nearer one edge or both than is given.", "The remaining notes are on the crystal's structure and ground state.", "In r²SCAN+rVV10, a gap as narrow as this crystal's is often half the real one, or less."]}, "run_times": {"this_property": ["Our DFT code, r²SCAN DFPT permittivity and Born charges with their ground state (20 atoms, 72 k-points, 576-point k-mesh for the density and further k-points of its own for the field's response): 4.7 min on 16 vCPUs (AMD EPYC).", "Our DFT code, RPA@r²SCAN dielectric matrix at one q-point with its ground state (20 atoms, 2 k-points, 2,113 empty bands, 100 eV screening cutoff): 88 s on 16 vCPUs (AMD EPYC).", "Our DFT code, DD-RSH-CAM single point (20 atoms, 32 k-points): 1.9 min on 32 vCPUs (AMD EPYC).", "Our DFT code, r²SCAN single point, 2 runs (20 atoms): 13 s (24 k-points) and 24 s (72 k-points) on 4 vCPUs (AMD EPYC).", "Our DFT code, r²SCAN single point with band energies (20 atoms, 54 k-points, bands at 74 k-points): 15 s on 16 vCPUs (AMD EPYC).", "Our DFT code, r²SCAN single point with band energies, 2 runs (20 atoms): 17 s (54 k-points, bands at 5 k-points) and 17 s (32 k-points, bands at 4 k-points) on 4 vCPUs (AMD EPYC).", "Our DFT code, HSE06 single point (20 atoms, 32 k-points): 62 s on 32 vCPUs (AMD EPYC).", "Our DFT code, r²SCAN DFPT permittivity and Born charges with their ground state (20 atoms, 3×3×3 k-mesh): 3.2 min on 16 vCPUs (AMD EPYC).", "Our DFT code, r²SCAN DFPT Γ-point phonons with their ground state (20 atoms, 3×3×3 k-mesh): 28 min on 16 vCPUs (AMD EPYC).", "pydefect, finite-size charge corrections, 9 runs: 2 to 3 s each on 4 vCPUs (AMD EPYC), summing to 25 s.", "Its runs, timed or not, include those on the perfect crystal, and the semilocal search for the defect's structures."]}}